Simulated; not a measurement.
{"series": "Rh(CH2CHCHCH)(Cp)* → Rh(Cp)* + CH2CHCHCH* (Cp is cyclopentadienyl, C5H5), on the clean faces of conductors", "what_changes": "the face", "about": "These values are gathered from the members' own records, and the series may have further members that aren't given here. A pair of members is compared in the methods that have both. The methods disagree on it if two put it in opposite orders, each by more than any stated margin, and it's otherwise too close to tell if one is within that margin. Signs are counted likewise. A percentage is null where the mean size is within the margin. Agreement between methods doesn't show that they're right.", "quantities": [{"quantity": "the reaction's energy, in eV", "methods_and_checks": ["Plane-wave PAW DFT. rev-vdW-DF2 made the structures and vibrations, from starts that learned potentials proposed, and r²SCAN+rVV10, optB88-vdW and RPBE are single points on those structures. optB88-vdW is close kin to rev-vdW-DF2, so their agreement shows little, and RPBE has no dispersion, so it binds large fragments too weakly. A star marks what is adsorbed. Each fragment is alone in its cell on a clean face, where a film that grows is crowded and rough. Energies are electronic, with no zero-point energy unless they say so. Against 9 binding energies of H, O and small molecules on Ru, Rh and Ir, derived from measurements, the mean absolute error was 0.33 eV (29% of the mean size) in rev-vdW-DF2, 0.49 (43%) in r²SCAN+rVV10, 0.33 (29%) in optB88-vdW and 0.29 (25%) in RPBE. In rev-vdW-DF2, all of them were too strong. RPBE's error is mostly that of NH₃ and two alkanes, which it binds too weakly or not at all. In rev-vdW-DF2, 7 differences between them of over 0.2 eV (0.61 on average) were 25% off, and 100% had the right sign. So rev-vdW-DF2 missed our pass mark (0.2 eV and 25%, with differences under 50% off and 85% right in sign). Trends between faces are barely tested. No measured case had a halogen, a precursor or a large ligand, or was on Mo or a compound. In all 26 whole reactions that were checked against tabulated enthalpies (of metal halides, carbonyls and RuO₄), all four methods put the way from the gaseous precursor to the film too far uphill, by a mean 1.6 to 1.9 eV a molecule (47% to 57% of the mean size). Their spread doesn't show this error, and how it's shared among the steps is unknown."], "members": [{"member": "Rh(100)", "note": "Rh(CH2CHCHCH)(Cp)* has a ring that lies on the slab, and holds its Rh by only one carbon, so it's well on the way to splitting.", "rev-vdW-DF2": -0.08, "r²SCAN+rVV10": -0.02, "optB88-vdW": -0.22, "RPBE": -0.9}, {"member": "Rh(111)", "rev-vdW-DF2": 0.02, "r²SCAN+rVV10": -0.01, "optB88-vdW": 0.01, "RPBE": -0.16}], "agreement": {"margin": 0.05, "all methods but RPBE": {"on_each_member's_sign": {"agree": 0, "disagree": 0, "too_close_to_tell": 2}, "on_each_pair's_order": {"agree": 0, "disagree": 0, "too_close_to_tell": 1}}, "all methods": {"on_each_member's_sign": {"agree": 0, "disagree": 0, "too_close_to_tell": 2}, "on_each_pair's_order": {"agree": 0, "disagree": 0, "too_close_to_tell": 1}}, "r²SCAN+rVV10 against rev-vdW-DF2": {"on_each_member's_sign": {"agree": 0, "disagree": 0, "too_close_to_tell": 2}, "on_each_pair's_order": {"agree": 0, "disagree": 0, "too_close_to_tell": 1}, "mean_difference": 0.015, "mean_absolute_difference_as_percent_of_the_mean_size": null, "mean_absolute_difference_in_changes_between_members_as_percent_of_their_mean_size": 90.0}, "optB88-vdW against rev-vdW-DF2": {"on_each_member's_sign": {"agree": 1, "disagree": 0, "too_close_to_tell": 1}, "on_each_pair's_order": {"agree": 1, "disagree": 0}, "mean_difference": -0.075, "mean_absolute_difference_as_percent_of_the_mean_size": null, "mean_absolute_difference_in_changes_between_members_as_percent_of_their_mean_size": 130.0}, "RPBE against rev-vdW-DF2": {"on_each_member's_sign": {"agree": 1, "disagree": 0, "too_close_to_tell": 1}, "on_each_pair's_order": {"agree": 1, "disagree": 0}, "mean_difference": -0.5, "mean_absolute_difference_as_percent_of_the_mean_size": null, "mean_absolute_difference_in_changes_between_members_as_percent_of_their_mean_size": 640.0}}}, {"quantity": "the barrier, as the rise from the reactants to the highest of them, the top and the products, in eV", "methods_and_checks": ["Plane-wave PAW DFT. rev-vdW-DF2 made the structures and vibrations, from starts that learned potentials proposed, and r²SCAN+rVV10, optB88-vdW and RPBE are single points on those structures. optB88-vdW is close kin to rev-vdW-DF2, so their agreement shows little, and RPBE has no dispersion, so it binds large fragments too weakly. A star marks what is adsorbed. Each fragment is alone in its cell on a clean face, where a film that grows is crowded and rough. Energies are electronic, with no zero-point energy unless they say so. Against 15 barriers of small molecules on Ru, Rh, Ir and NiAl, derived from measurements (three are those of functionals that match molecular beams, one of them RPBE), the mean absolute error was 0.41 eV (46% of the mean size) in rev-vdW-DF2, 0.50 (55%) in r²SCAN+rVV10, 0.35 (39%) in optB88-vdW and 0.16 (18%) in RPBE. On average rev-vdW-DF2 put the 7 from the gas 0.56 eV (77%) too low, the 5 splittings on the surface 0.29 eV (31%) too low and the 3 recombinations 0.28 eV (22%) too high. In rev-vdW-DF2, 29 differences between them of over 0.2 eV (0.87 on average) were 58% off, and 86% had the right sign. So rev-vdW-DF2 missed our pass mark (0.2 eV and 25%, with differences under 50% off and 85% right in sign). RPBE met it. Trends between faces are barely tested. No measured case had a halogen, a precursor or a large ligand, or was on Mo or a silicide. In all 26 whole reactions that were checked against tabulated enthalpies (of metal halides, carbonyls and RuO₄), all four methods put the way from the gaseous precursor to the film too far uphill, by a mean 1.6 to 1.9 eV a molecule (47% to 57% of the mean size). Their spread doesn't show this error, and how it's shared among the steps is unknown."], "members": [{"member": "Rh(100)", "note": "Rh(CH2CHCHCH)(Cp)* has a ring that lies on the slab, and holds its Rh by only one carbon, so it's well on the way to splitting. ", "r²SCAN+rVV10": 0.96, "optB88-vdW": 0.87, "RPBE": 0.64}, {"member": "Rh(111)", "rev-vdW-DF2": 0.17, "r²SCAN+rVV10": 0.16, "optB88-vdW": 0.2, "RPBE": 0.16}]}]}